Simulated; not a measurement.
{"formula": "Co", "space_group": "P6_3/mmc", "property": "the elastic constants, and the bulk, shear and Young's moduli", "method": {"name": "small strains, starting from the crystal as relaxed in revPBE+D3", "program": "our DFT code", "run_in": "revPBE+D3", "as_run": ["Our DFT code strained the relaxed crystal, in revPBE+D3."], "in_general": "The cell is strained slightly along each independent direction, its atoms are relaxed, and the elastic constants are read from the stresses, in the ground state's own method and magnetic order. The moduli are Hill's means for a dense polycrystal at 0 K. They say how a perfect crystal gives at first, and nothing of when it yields or breaks. Our DFT code, VASP or ABINIT gives the forces and stresses, and our own scripts fit the constants to them. Outside our DFT code they also relax the atoms, and they correct VASP's stress for its cutoff."}, "notes": ["Our DFT code strained the relaxed crystal, in revPBE+D3."], "values": {"bulk_modulus_in_GPa": 236, "shear_modulus_in_GPa": 121, "Young's_modulus_in_GPa": 311}, "structure": {"cell": {"a": 2.463, "c": 3.981}, "sites": [["Co", "2c", "1/3", "2/3", 0.25]], "relaxed_in": "revPBE+D3", "starting_structure": "a measured one from the Crystallography Open Database"}, "notes_on_the_results": {"notes": ["Elastic constants in GPa (atoms relaxed under strains of about 2%, x along a and y in the plane of a and b): C₁₁ = 406, C₁₂ = 187, C₁₃ = 119, C₃₃ = 463, C₄₄ = 112.", "A polycrystal, by Hill's mean: bulk modulus 236 GPa, shear modulus 121 GPa, Young's modulus 311 GPa, Poisson's ratio 0.28."]}, "run_times": {"this_calculation": ["Our DFT code, revPBE+D3 relaxation in a fixed cell for the elastic constants, 5 runs (2 atoms, 22,869 k-points, spin-polarised): from 7 s (1 step) to 2.3 min (5 steps) on 16 vCPUs, summing to 4.4 min."]}}